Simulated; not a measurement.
{"formula": "HfAg3Zn12", "space_group": "P4/mmm", "property": "orbital make-up of the electronic states", "method": {"name": "r²SCAN, with Löwdin's projections of the states", "program": "our DFT code", "known_error": "In our tests on 61 crystals, our DFT code and VASP agreed within 0.05 eV on a centre and 1 point on a share nine times in ten, but another choice of orbitals often changes a share by 10 to 60% of itself, and typically moves a centre by 0.1 eV, or by 0.3 for an early metal's d and 0.7 for a metal's p."}, "notes": ["Our DFT code projects the states on free atoms' orbitals, made orthogonal by Löwdin's method, and our own script averages over energy, so counts and shares are approximate.", "A shell's centre is the mean energy of the middle 80% of its filled states, over all its element's atoms, and its marks are the means around their 10% and 90% points. Its count includes its share of the bonds, so a formally empty shell has one too.", "In our tests against measurement (in arXiv:1505.05245 and arXiv:2007.11150), r²SCAN put the d states of Zn and Cd 1.6 to 3.2 eV too high.", "Energies are from the Fermi level, and states are counted down to −12 eV, or −17 for Hf 5d and Zn 3d. A shell may have gaps between its marks, so its centre is a mean and needn't be a level. Weight in a distant band can pull a mark far out, and the centre too.", "Densities of states are of both spins, and are converged to about 5%, except beside narrow peaks and in dips. Those at the Fermi level are averaged over about 0.1 eV, so beside a steep edge they take in its tail.", "These states are calculated without spin–orbit coupling, which would split Hf 5d."], "caution": "Some of these results are doubtful; see the notes after them.", "values": {"filled_shells": {"Hf 5d": {"electrons_per_atom": 4.2, "centre_eV": -2.1, "lower_mark_eV": -6.4, "upper_mark_eV": -0.4}, "Ag 4d": {"electrons_per_atom": 9.8, "centre_eV": -5.71, "lower_mark_eV": -7.3, "upper_mark_eV": -4.7}, "Zn 3d": {"electrons_per_atom": 10.0, "centre_eV": -7.82, "lower_mark_eV": -8.5, "upper_mark_eV": -7.1}}, "states_at_the_fermi_level_per_eV_per_atom": 0.23, "mean_states_per_eV_per_atom_in_ranges_from_the_fermi_level": {"−1.5 to 0 eV": 0.32, "−0.3 to 0 eV": 0.24, "0 to 0.3 eV": 0.25, "0 to 1.5 eV": 0.27}, "shares_at_the_fermi_level_percent": {"Hf 5d": 24, "Ag 4d": 3, "Zn 3d": 2, "the rest": 71}, "states_at_the_fermi_level_per_eV_per_atom_of_its_element": {"Hf 5d": 0.87, "Ag 4d": 0.033, "Zn 3d": 0.006}}, "structure": {"cell": {"a": 4.083, "c": 14.535}, "sites": [["Hf", "1a", 0, 0, 0], ["Ag", "1b", 0, 0, 0.5], ["Ag", "2g", 0, 0, 0.2511], ["Zn", "1c", 0.5, 0.5, 0], ["Zn", "1d", 0.5, 0.5, 0.5], ["Zn", "2h", 0.5, 0.5, 0.26], ["Zn", "4i", 0, 0.5, 0.1316], ["Zn", "4i", 0, 0.5, 0.3774]], "relaxed_in": "r²SCAN", "starting_structure": "a calculated one from the Alexandria database"}, "ground_state": {"method": "r²SCAN", "program": "our DFT code", "energy_above_hull_meV_per_atom": 51, "magnetic_order": "none"}, "notes_on_the_results": {"notes": ["Within 1.5 eV of the Fermi level the density of states, per eV and atom and averaged over about 0.1 eV, is highest (0.37) at −1.15 eV. Within 1.5 eV of the Fermi level it is lowest (0.23) at the Fermi level.", "The rest of the states lies in shells that aren't named, such as most elements' outer s, or in no orbital, as between the atoms. At the Fermi level it is so large that the named shells are a poor description. Most metals' empty p shells aren't projected on, so their neighbours' counts and shares take in part of that weight."]}, "run_times": {"this_property": ["Our DFT code, r²SCAN single point with density of states (16 atoms, 243 k-points, 1,280-point k-mesh for the density of states): 47 s on 16 vCPUs (Intel Xeon)."]}}